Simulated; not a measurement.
{"formula": "InSb", "space_group": "F-43m", "property": "the thermal expansion, the Grüneisen parameter, and the volume and bulk modulus when warm", "method": {"name": "quasi-harmonic phonons, starting from the crystal as relaxed in r²SCAN+rVV10", "program": "The DFT code; the learned potential PET-OMAD; the learned potential PET-MAD; the learned potential PET-OMat", "settings": {"functional": "r2SCAN", "axes": false}, "run_in": "r²SCAN+rVV10", "by_quantity": ["bulk modulus: r²SCAN+rVV10, Reuss's bound at 300 K", "Grüneisen parameter, linear thermal expansion: r²SCAN+rVV10, quasi-harmonic to first order, at 300 K", "heat capacity: r²SCAN+rVV10, quasi-harmonic to first order, at constant pressure, with the electrons' part, if any, at 300 K", "mean linear thermal expansion: r²SCAN+rVV10, quasi-harmonic to first order"], "in_general": "Phonons at a few wavevectors are calculated with the crystal pulled and pushed, after relaxing it in the chosen functional. Grüneisen's relation gives the expansion, at the volume of 0 K. Further anharmonicity and magnetic disorder are left out. For 50 simple crystals at 300 K, PBEsol and r²SCAN were typically 5–10% off measurement, and one time in ten a quarter off (Adachi, 2009; Corruccini and Gniewek, 1961; others). The DFT code gives the forces and stresses. Our own scripts take the compliance and the phonons by finite differences, and sum over the modes. Learned potentials, on structures that they relaxed, usually guide the choice of wavevectors and swelling.", "caveats": ["Learned potentials only chose its wavevectors and screened its stability.", "This first-order formula was chosen here over the full quasi-harmonic one because it matched measured expansions better, and this crystal may have been among those compared."]}, "structure": {"cell": {"a": 6.522}, "sites": [["In", "4a", 0, 0, 0], ["Sb", "4c", 0.25, 0.25, 0.25]], "relaxed_in": "r²SCAN+rVV10", "starting_structure": "a measured one from the Crystallography Open Database"}, "values": {"mean_linear_thermal_expansion_at_300_K_by_r²SCAN+rVV10_in_10⁻⁶/K": 5.0, "mean_linear_thermal_expansion_from_300_to_1000_K_by_r²SCAN+rVV10_in_10⁻⁶/K": 5.3, "mean_Grüneisen_parameter_at_300_K_by_r²SCAN+rVV10": 0.59, "thermal_pressure_coefficient_at_300_K_by_r²SCAN+rVV10_in_MPa/K": 0.68, "Reuss_bulk_modulus_at_300_K_by_r²SCAN+rVV10_in_GPa": "45.0 (and 46.0 at 0 K without vibrations)", "heat_capacity_at_constant_pressure_at_300_K_by_r²SCAN+rVV10_in_J/(K·mol_of_atoms)": 24.2, "volume_at_300_K_with_vibrations_by_r²SCAN+rVV10_in_Å³_per_atom": "34.85 (and 34.67 without them)", "mean_linear_thermal_expansion_at_300_K_in_the_full_quasi-harmonic_approximation_by_r²SCAN+rVV10_in_10⁻⁶/K": 5.2, "share_of_the_positive_part_of_the_expansion_at_300_K_that_modes_with_a_negative_Grüneisen_parameter_cancel_by_r²SCAN+rVV10_in_%": 36}, "notes_on_the_results": {"notes": ["Thermal expansion, quasi-harmonic to first order, in the DFT code with r²SCAN+rVV10. The phonons are frozen waves at 6 special wavevectors, in supercells of up to 12 atoms, with the crystal pulled and pushed by up to 0.8%. The wavevectors were chosen by the learned potentials PET-OMAD and PET-MAD, which give 7.1 and 4.9 × 10⁻⁶/K for the mean coefficient, on structures that the potentials relaxed and DFT didn't. In our tests such a set typically missed a denser one's mean coefficient by 1%, and one time in ten by 4%.", "At 300 K the mean linear coefficient is 5.0 × 10⁻⁶/K. The mean coefficient is 2.7 at 100 K, 4.6 at 200 K, 5.2 at 400 K, 5.2 at 500 K, 5.3 at 700 K, 5.4 at 1000 K and 5.4 at 1300 K, and averages 5.3 from 300 to 1000 K. The modes and the stiffness are kept as at 0 K, so a real crystal's coefficient usually rises further when hot.", "At 300 K the coefficient is the mean Grüneisen parameter, 0.59, times the heat capacity, 1.15 J/(K cm³), over three times the bulk modulus, 45.5 GPa by Reuss's bound, all at the volume that zero-point motion gives at 0 K. The first two multiply to the thermal pressure coefficient, by which the pressure rises at fixed volume: 0.68 MPa/K. The full quasi-harmonic approximation, which lets the crystal soften as it swells and here, as a simplification, takes each frequency as a straight line in the strain, gives 5.2 × 10⁻⁶/K, which is no surer.", "The lowest third of the modes, at 44 cm⁻¹ on average and with 55% of their kinetic energy on In, have a Grüneisen parameter of −0.92, and add −2.7 × 10⁻⁶/K to the mean coefficient. For the middle third (133 cm⁻¹, 50% on In) those are 1.24 and 3.5, and for the highest (176 cm⁻¹, 55% on Sb) 1.53 and 4.2. In our test, a finer set of wavevectors typically moved such a parameter by under 0.1, but by up to 0.4, and a frequency by up to 6%.", "Modes with a negative Grüneisen parameter, which stiffen as the crystal swells, take 2.8 × 10⁻⁶/K from the mean coefficient, which is 36% of what the rest adds. They lie at 41 cm⁻¹ on average, with 55% of their kinetic energy on In.", "Zero-point motion changes the static crystal's volume by +0.25%, and warming to 300 K by a further +0.27%, which makes 34.85 Å³ per atom. That takes the bulk modulus from the static crystal's 46.0 GPa to 45.0. The heat capacity at 300 K is 24.1 J/(K·mol of atoms) at constant volume, and 24.2 at constant pressure.", "The calculated modes' frequencies follow, in cm⁻¹ at the volume of 0 K, with each one's Grüneisen parameter under an even pressure in brackets. At q = (1/6, 1/6, 1/6), which stands for 7.4% of the zone: 2 × 23 (−0.51), 56 (1.23), 2 × 175 (1.41), 184 (1.29). At L, which stands for 3.7% of the zone: 2 × 32 (−2.48), 129 (0.60), 159 (1.72), 2 × 175 (1.52). At q = (1/2, 1/6, 1/6), which stands for 22.2% of the zone: 37 (−1.24), 45 (−0.20), 89 (1.17), 169 (1.49), 173 (1.54), 179 (1.30). At q = (1/2, 1/2, 1/6), which stands for 22.2% of the zone: 38 (−1.31), 52 (−0.31), 108 (0.98), 158 (1.52), 173 (1.54), 179 (1.51). At q = (5/6, 1/6, 1/6), which stands for 22.2% of the zone: 40 (−2.40), 52 (−0.91), 125 (1.27), 155 (1.31), 172 (1.67), 177 (1.61). At q = (5/6, 1/2, 1/6), which stands for 22.2% of the zone: 48 (−0.88), 59 (−0.43), 120 (1.15), 146 (1.47), 172 (1.67), 180 (1.58). Here q is in the reciprocal axes of the conventional cell.", "In DFT the crystal is stable at the wavevectors that were calculated, near the volume that zero-point motion gives it, and hasn't been tested elsewhere. The electrons are smeared by 0.25 eV, which can hide an instability that comes from states near the Fermi level. The crystal is stable throughout the zone in the learned potentials PET-OMAD, PET-MAD and PET-OMat, on structures that the potentials relaxed and DFT didn't. Left out are defects, melting and other changes of phase, and any anharmonicity beyond the modes' shift with strain."], "on_the_method": {"caveats": ["The wavevectors were chosen by the learned potentials PET-OMAD and PET-MAD, which give 7.1 and 4.9 × 10⁻⁶/K for the mean coefficient, on structures that the potentials relaxed and DFT didn't. In our tests such a set typically missed a denser one's mean coefficient by 1%, and one time in ten by 4%.", "For the middle third (133 cm⁻¹, 50% on In) those are 1.24 and 3.5, and for the highest (176 cm⁻¹, 55% on Sb) 1.53 and 4.2. In our test, a finer set of wavevectors typically moved such a parameter by under 0.1, but by up to 0.4, and a frequency by up to 6%."]}}, "run_times": {"this_calculation": ["The learned potential PET-OMAD, relaxation, and quasi-harmonic phonons in supercells (2-atom unit cell): 21 s on 4 vCPUs (AMD EPYC).", "The learned potential PET-MAD, relaxation, and quasi-harmonic phonons in supercells (2-atom unit cell): 30 s on 4 vCPUs (AMD EPYC).", "The learned potential PET-OMat, relaxation, and quasi-harmonic phonons in supercells (2-atom unit cell): 22 s on 4 vCPUs (AMD EPYC).", "r²SCAN+rVV10 single point, 10 runs: from 8 s (2 atoms, 15×15×15 k-mesh) to 63 s (4 atoms, 224 k-points) on 4 vCPUs (Intel Xeon), summing to 4.9 min.", "r²SCAN+rVV10 single point, 34 runs (12 atoms): from 49 s to 2.6 min (both of those: 72 k-points) on 16 vCPUs (Intel Xeon), summing to 46 min.", "Together these used 13 vCPU-hours."]}}